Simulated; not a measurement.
{"formula": "AuSbS2", "space_group": "C2/c", "property": "large polarons", "method": {"name": "r²SCAN+rVV10, by Fröhlich's model and Feynman's solution of it, from the band masses, the Born charges and the vibrations at Γ, with the response to a field in r²SCAN", "program": "dft", "known_error": "In our tests on six simple semiconductors and halides, the electrons' coupling lay within 20% of the value that follows from measurements in five (listed by Devreese, arXiv:cond-mat/0004497) and was half of it in CuCl (whose measured phonon we took from memory), and holes, edges of d or f bands and compounds of Pb, Bi or Po weren't tested."}, "notes": ["Spin–orbit coupling is left out. Where an edge is made of the levels of Au or Sb, other than s levels, it can change that carrier's mass severalfold, and the other values change with the mass.", "Masses are in electron masses, at the polar phonons' energy from each band edge, and α is the Fröhlich coupling. The model leaves out short-range forces, which can trap a carrier whatever its α.", "Here k is in the reciprocal vectors of the cell that is given.", "The remaining notes are on the crystal's structure and ground state.", "The gap in r²SCAN+rVV10 is typically 20 to 30% too narrow, by our tests."], "caution": "Some of these results are doubtful; see the notes after them.", "structure": {"cell": {"a": 14.367, "b": 4.548, "c": 12.258, "beta": 89.97}, "sites": [["Au", "4a", 0, 0, 0], ["Au", "4e", 0, 0.3576, 0.25], ["Sb", "8f", 0.2215, 0.0035, 0.8714], ["S", "8f", 0.0882, 0.3451, 0.4076], ["S", "8f", 0.1641, 0.1248, 0.689]], "relaxed_in": "r²SCAN+rVV10", "starting_structure": "a guess, made by putting other elements into another crystal's structure, and relaxing or resizing it with learned potentials"}, "values": {"electron_frohlich_coupling": 0.672, "electron_polaron_binding_meV": 15, "electron_polaron_mass_m_e": 0.52, "hole_frohlich_coupling": null, "hole_polaron_binding_meV": null, "hole_polaron_mass_m_e": null, "mean_longitudinal_polar_phonon_meV": 22}, "ground_state": {"method": "r²SCAN+rVV10", "program": "dft", "energy_above_hull_meV_per_atom": 45, "magnetic_order": "none"}, "notes_on_the_results": {"notes": ["ε∞ is 7.87 and ε₀ is 10.6, and 1/ε∞ − 1/ε₀, as a mean over directions, is 0.0318. The longitudinal polar modes that screen most lie between 7 and 42 meV. One mean stands for them only roughly.", "Electrons, at the zone-boundary point k = (1, 0, 0): the conductivity mass is 0.45, and α uses ⟨√m⟩² = 0.57. Summed over the polar modes, α is 0.67, and with a mean phonon of 22 meV the length √(ħ/2mω) is 17.5 Å. The polaron is bound by 14.7 meV, and its mass is 0.52. With the band's anisotropy, the coupling is taken to add to the polaron's mass as α = 0.82 would in a round band. By direction and band, the masses run from about 0.20 to 1.2 or more, so one mass stands for them only roughly.", "Holes, at the zone-boundary point k = (1, 0, 0): the conductivity mass is 0.90, and α uses ⟨√m⟩² = 0.96. Summed over the polar modes, α is 0.81, and with a mean phonon of 22 meV the length √(ħ/2mω) is 13.5 Å. The polaron is bound by 17.8 meV, and its mass is 1.1. With the band's anisotropy, the coupling is taken to add to the polaron's mass as α = 0.90 would in a round band. None of these numbers for the holes counts as a value, since in r²SCAN+rVV10 another valley at a point near k = (0, 0.33, 0.01), or a flat stretch of the band, lies within 0.05 eV of their edge, and the model leaves that out.", "With so narrow a calculated gap, ε∞ and a light band's mass can be far off, and the polarons' values with them.", "The remaining notes are on the crystal's structure and ground state.", "Learned potentials relaxed some other structures of this formula and put them higher, and DFT didn't calculate them, so one may still be lower."]}, "run_times": {"this_property": ["r²SCAN+rVV10 finite-difference Γ-point phonons with their ground state (16 atoms, 80 k-points): 6.0 min on 16 vCPUs (Intel Xeon).", "r²SCAN DFPT permittivity and Born charges with their ground state (16 atoms, 80 k-points, further k-points of its own for the field's response): 2.7 min on 16 vCPUs (Intel Xeon).", "r²SCAN+rVV10 single point with band energies, 3 runs (16 atoms, 24 k-points): from 12 s (bands at 22 k-points) to 25 s (bands at 105 k-points) on 16 vCPUs (Intel Xeon), summing to 56 s.", "Together these used 2.6 vCPU-hours."]}}